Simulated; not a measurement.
{"formula": "Ba4Y2Cu5PdO14", "space_group": "Pmmm", "property": "Bader charges", "method": {"name": "r²SCAN+U (U = 3 eV on Cu), with Bader's analysis of the density", "program": "our DFT code", "known_error": "In our tests on over 100 crystals, our DFT code's and VASP's mean charges of an element differed by 0.01 e in the median, and by about 0.3 e at most, in perchlorates, where our DFT code's match a calculation with all the electrons."}, "notes": ["Sites are numbered by element in the order of the structure's list, and are given only where an element's atoms differ by 0.05 e or more.", "A Bader charge is not an oxidation state: in a salt it's usually smaller, and in an alloy it also counts how the atoms share the space.", "Our own script averages the atoms' charges, and gives any maximum of the density on a bond between two like atoms of a non-metal or metalloid to those atoms.", "Electrons between the atoms, as in an electride, count as an atom's unless the density has a maximum there.", "The remaining notes are on the crystal's structure and ground state.", "r²SCAN+U can choose the wrong magnetic order, or give one to a crystal that really has none."], "caution": "The crystal's structure or ground state is in some doubt; see the notes after the results.", "values": {"mean_charges_e": {"Ba": 1.56, "Y": 2.25, "Cu": 1.11, "Pd": 0.99, "O": -1.23}, "charges_of_unlike_sites_e": {"Cu1": 1.06, "Cu2": 1.12, "Cu3": 1.11, "O1": -1.14, "O2": -1.02, "O3": -1.28, "O4": -1.29, "O5": -1.29, "O6": -1.3, "O7": -1.21, "O8": -1.18}, "mean_basin_volumes_Å3": {"Ba": 22.1, "Y": 11.9, "Cu": 10.2, "Pd": 17.2, "O": 12.3}}, "structure": {"cell": {"a": 3.834, "b": 3.89, "c": 23.589}, "sites": [["Ba", "2q", 0, 0, 0.0909], ["Ba", "2q", 0, 0, 0.4017], ["Y", "2q", 0, 0, 0.2466], ["Cu", "1f", 0.5, 0.5, 0], ["Cu", "2t", 0.5, 0.5, 0.1758], ["Cu", "2t", 0.5, 0.5, 0.3164], ["Pd", "1h", 0.5, 0.5, 0.5], ["O", "1b", 0.5, 0, 0], ["O", "1d", 0.5, 0, 0.5], ["O", "2r", 0, 0.5, 0.1867], ["O", "2r", 0, 0.5, 0.3071], ["O", "2s", 0.5, 0, 0.187], ["O", "2s", 0.5, 0, 0.3079], ["O", "2t", 0.5, 0.5, 0.0781], ["O", "2t", 0.5, 0.5, 0.4159]], "relaxed_in": "r²SCAN+U (U = 3 eV on Cu)", "starting_structure": "a calculated one from the Materials Project"}, "ground_state": {"method": "r²SCAN+U", "program": "our DFT code", "energy_above_hull_meV_per_atom": 24, "magnetic_order": "ferrimagnetic", "kind_of_order_is_decided_in_this_method": false}, "notes_on_the_results": {"notes": ["The remaining notes are on the crystal's structure and ground state.", "The magnetic order is undecided, since the runs disagree on how the lowest states rank.", "The crystal comes out as a metal with its U, which suits insulators: a U favours moments, and an order of charges or orbitals that would open a gap can be missed."]}, "run_times": {"this_property": ["Our DFT code, r²SCAN+U single point with Bader charges (52 atoms, 196 k-points, spin-polarised): 28 min on 16 vCPUs (Intel Xeon)."]}}